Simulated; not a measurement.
{"formula": "KMgAuTe2", "space_group": "Cmme", "property": "Mössbauer parameters", "of": {"nucleus": "197Au"}, "method": {"name": "r²SCAN+rVV10", "program": "dft", "known_error": "Those of linear gold(I) were 11 to 38% too small, and those of square-planar gold(III) up to 1.9 mm/s off, most of all where the measured one is near zero."}, "notes": ["Spin–orbit coupling is left out, which can move the gradients at and beside Au and Te. In our tests it moved some heavy elements' by next to nothing, and Bi's in Bi₂Se₃ by over half.", "The remaining notes are on the crystal's structure and ground state.", "The gap in r²SCAN+rVV10 is typically 20 to 30% too narrow, by our tests.", "With spin–orbit coupling a gap in r²SCAN+rVV10 is usually too narrow, so it needn't be nearer the real one than the gap without."], "values": {"sites": {"Au": {"isomer_shift_mm_per_s": null, "quadrupole_splitting_mm_per_s": -4.87, "Vzz_1e21_V_per_m2": -44.6, "asymmetry": 0.43, "Vzz_axis": "towards a neighbouring Te"}}}, "structure": {"cell": {"a": 6.665, "b": 15.199, "c": 6.339}, "sites": [["K", "4g", 0, 0.25, 0.2796], ["Mg", "4a", 0.25, 0, 0], ["Au", "4d", 0, 0, 0.5], ["Te", "8m", 0, 0.1212, 0.7858]], "relaxed_in": "r²SCAN+rVV10", "starting_structure": "a calculated one from the Alexandria database"}, "ground_state": {"method": "r²SCAN+rVV10", "program": "dft", "energy_above_hull_meV_per_atom": 37, "magnetic_order": "none"}, "notes_on_the_results": {"notes": ["The parameters are for atoms at rest. Velocities are for the γ ray of 77.3 keV. The splitting has the sign of eQVzz, for the ground level's tabulated quadrupole moment Q of +547 mb (Stone, IAEA, INDC(NDS)-0833, 2021).", "At Au the isomer shift comes out as +2.05 mm/s.", "By Löwdin's projections in the DFT code, Au's d orbitals hold 9.80 electrons, and dxy + dx²−y² − (dxz + dyz)/2 − dz² is +0.15, with z along the axis of Vzz. These counts move charge from anions to cations, so they compare only between sites with like neighbours, and to about 0.03 electron. A positive imbalance makes Vzz more positive, but uneven p orbitals, which aren't counted, often outweigh it.", "The isomer shift is against a source in Pt, from the density at the nucleus by a straight line that is fitted to the measured shifts of 12 sites. It misses those by nearly a fifth of their range, so the shift isn't given as a value."]}, "run_times": {"this_property": ["r²SCAN+rVV10 single point with electric field gradients (10 atoms, 120 k-points): 44 s on 4 vCPUs (Intel Xeon).", "r²SCAN+rVV10 single point (10 atoms, 120 k-points): 38 s on 4 vCPUs (Intel Xeon).", "Together these used 5.5 vCPU-minutes."]}}